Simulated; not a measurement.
{"formula": "NaSbS2", "space_group": "C2/m", "property": "spin–orbit splittings at the band edges", "method": {"name": "r²SCAN with spin–orbit coupling", "program": "dft", "known_error": "In our tests on 11 semiconductors with no atom heavier than tellurium, r²SCAN's split-off energies were typically 5% under the measured ones (in Carrier and Wei, arXiv:cond-mat/0403409), while its gaps are usually too narrow, and its spin splittings have had only one test against measurement (Sakano et al., arXiv:1205.3005)."}, "notes": ["The bands, and so the gap, were made self-consistent with spin–orbit coupling, with no atom moved.", "The crystal has an inversion, which with time reversal keeps every level twofold, so no band's spins are split.", "Coordinates of k are in the reciprocal axes of the conventional cell.", "The remaining notes are on the crystal's structure and ground state.", "A real form can lie above another if it is made at high pressure or temperature. DFT can also misrank two forms, as r²SCAN puts rutile above anatase, and hcp Co above bcc."], "caution": "The crystal's structure or ground state is in some doubt; see the notes after the results.", "values": {"r²SCAN_gap_without_the_coupling_eV": 0.61, "r²SCAN_gap_with_the_coupling_eV": 0.59, "valence_top_at": "near k = (1, 0.44, −0.5)", "conduction_bottom_at": "near k = (1, 0.44, −0.5)", "valence_spin_splitting_meV": 0, "valence_spin_splitting_coefficient_α_eV_Å": 0, "conduction_spin_splitting_meV": 0, "conduction_spin_splitting_coefficient_α_eV_Å": 0}, "measured": ["Measured on NaSbS2 (monoclinic, C2/c): band gap 1.73 eV (powder, 300 K, UV-Vis diffuse reflectance).", "Measured on NaSbS2 (C2/c): optical gap 1.73 eV (at room temperature, by diffuse reflectance, on a powder)."], "structure": {"cell": {"a": 12.773, "b": 5.571, "c": 5.897, "beta": 116.07}, "sites": [["Na", "4i", 0.1268, 0, 0.374], ["Sb", "4i", 0.3668, 0, 0.084], ["S", "4i", 0.1371, 0, 0.8767], ["S", "4i", 0.3786, 0, 0.6862]], "relaxed_in": "r²SCAN", "starting_structure": "a calculated one from the Materials Project"}, "ground_state": {"method": "r²SCAN", "program": "dft", "energy_above_hull_meV_per_atom": 27, "magnetic_order": "none"}, "notes_on_the_results": {"notes": ["Without the coupling, neither edge is a threefold level that lies clear of the other bands, so no split-off energy is given.", "The remaining notes are on the crystal's structure and ground state.", "The crystal lies 27 meV per atom above another structure of this formula, one from the Materials Project in space group C2/c.", "Without spin–orbit coupling, a narrow gap in r²SCAN of a compound of Sb, Te, Hg or Tl can be too wide as well as too narrow."]}, "run_times": {"this_property": ["r²SCAN+SOC single point with band energies (8 atoms, 48 k-points, with a search for the band edges over many further k-points): 13 s on 16 vCPUs (AMD EPYC)."]}}